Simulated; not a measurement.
{"formula": "Cu2FeSnS4", "space_group": "P-42m", "property": "phonon spectrum", "method": {"name": "harmonic phonons by finite displacements in r²SCAN", "program": "The DFT code for the forces and phonopy 4.13 for the interpolation, with our own scripts for the force constants and sums", "known_error": "In our tests on crystals that r²SCAN makes magnetic metals, the highest optical frequency at Γ, without any longitudinal shift, was typically 4% from the measured one and at worst 19% (12 crystals), but it gave a stable ferromagnet (hcp Co) a large imaginary mode in two programs."}, "notes": ["The force constants are from frozen waves at 6 distinct wavevectors, on a superlattice that is at least 10 Å across.", "The electrons are smeared by 0.15 eV, which weakens any anomaly that comes from the Fermi surface.", "The sums over the modes are given whether or not the crystal survives to each temperature, and leave out anharmonicity, thermal expansion, the electrons' part and the spins' part.", "The k-points can move a metal's low modes far: in our tests a denser mesh raised one by half in one metal, and made a large imaginary one real in another.", "An instability that the Fermi surface causes between the calculated wavevectors could be missed, as could a weak one to a uniform strain.", "The Debye temperature is that of a Debye spectrum with the same mean frequency, and can lie far from the usual one, which rests on the sound waves.", "The dispersion's lines are in the reciprocal axes of the conventional cell, and run from Γ up to the wave that doubles the primitive cell. A point with * is interpolated, which is least sure for the lowest branches, and can make a real mode imaginary.", "The values leave out spin–orbit coupling.", "The remaining notes are on the crystal's structure and ground state.", "r²SCAN can give a metal moments that are too large, or that the real one lacks, and can choose the wrong order."], "caution": "Some of these results are doubtful; see the notes after them.", "structure": {"cell": {"a": 5.442, "c": 5.313}, "sites": [["Cu", "2e", 0.5, 0, 0], ["Fe", "1b", 0.5, 0.5, 0.5], ["Sn", "1c", 0, 0, 0.5], ["S", "4n", 0.2613, 0.2613, 0.2358]], "relaxed_in": "r²SCAN", "starting_structure": "a calculated one from the Materials Project"}, "values": {"has_imaginary_modes": false, "highest_frequency_cm-1": 355, "optical_frequencies_at_gamma_cm-1": [72, 81, 81, 82, 94, 94, 152, 173, 173, 247, 247, 271, 298, 299, 300, 304, 304, 312, 317, 323, 323], "frequencies_at_zone_boundary_cm-1": {"M": [56, 68, 68, 73, 92, 92, 93, 98, 138, 152, 163, 163, 247, 257, 272, 276, 287, 287, 302, 302, 323, 323, 335, 354], "A": [57, 57, 58, 61, 66, 66, 74, 74, 142, 157, 166, 166, 247, 252, 276, 276, 296, 309, 309, 309, 317, 317, 323, 323], "X": [59, 68, 71, 76, 97, 98, 101, 102, 118, 147, 155, 161, 261, 265, 273, 277, 284, 285, 287, 309, 321, 323, 325, 355], "R": [66, 67, 67, 76, 92, 95, 96, 108, 133, 152, 154, 155, 263, 264, 265, 266, 288, 293, 294, 309, 321, 323, 323, 353], "Z": [66, 66, 71, 71, 82, 95, 104, 104, 118, 134, 168, 168, 251, 251, 275, 279, 280, 291, 306, 306, 325, 326, 326, 355]}, "dispersion_cm-1": {"(ζ, 0, 0)": {"ζ = 0": [0, 0, 0, 72, 81, 81, 82, 94, 94, 152, 173, 173, 247, 247, 271, 298, 299, 300, 304, 304, 312, 317, 323, 323], "ζ = 1/8*": [21, 23, 37, 73, 83, 84, 84, 95, 96, 152, 171, 172, 248, 249, 271, 291, 297, 297, 303, 306, 313, 318, 323, 332], "ζ = 1/4*": [40, 43, 71, 73, 84, 89, 90, 96, 100, 153, 165, 168, 252, 256, 270, 284, 292, 294, 295, 308, 319, 319, 323, 343], "ζ = 3/8*": [54, 59, 72, 81, 94, 95, 98, 99, 108, 154, 155, 164, 257, 266, 268, 279, 288, 288, 288, 309, 320, 323, 323, 352], "ζ = 1/2": [59, 68, 71, 76, 97, 98, 101, 102, 118, 147, 155, 161, 261, 265, 273, 277, 284, 285, 287, 309, 321, 323, 325, 355]}, "(ζ, ζ, 0)": {"ζ = 0": [0, 0, 0, 72, 81, 81, 82, 94, 94, 152, 173, 173, 247, 247, 271, 298, 299, 300, 304, 304, 312, 317, 323, 323], "ζ = 1/8*": [24, 31, 54, 73, 82, 85, 88, 94, 99, 152, 169, 171, 248, 253, 271, 287, 296, 296, 302, 303, 316, 318, 324, 336], "ζ = 1/4*": [43, 59, 74, 83, 86, 92, 93, 94, 113, 154, 159, 167, 250, 266, 266, 278, 287, 291, 299, 303, 320, 324, 326, 349], "ζ = 3/8*": [54, 70, 79, 80, 80, 92, 93, 100, 131, 152, 160, 164, 249, 259, 273, 276, 284, 288, 301, 302, 322, 323, 333, 353], "ζ = 1/2": [56, 68, 68, 73, 92, 92, 93, 98, 138, 152, 163, 163, 247, 257, 272, 276, 287, 287, 302, 302, 323, 323, 335, 354]}, "(0, 0, ζ)": {"ζ = 0": [0, 0, 0, 72, 81, 81, 82, 94, 94, 152, 173, 173, 247, 247, 271, 298, 299, 300, 304, 304, 312, 317, 323, 323], "ζ = 1/8*": [22, 22, 38, 74, 81, 81, 85, 96, 96, 151, 173, 173, 247, 247, 272, 292, 295, 298, 304, 304, 312, 324, 324, 329], "ζ = 1/4*": [41, 41, 71, 77, 80, 80, 91, 99, 99, 148, 171, 171, 249, 249, 275, 284, 286, 296, 305, 305, 319, 324, 324, 342], "ζ = 3/8*": [57, 57, 76, 76, 81, 91, 103, 103, 105, 141, 169, 169, 250, 250, 277, 278, 280, 292, 305, 305, 324, 325, 325, 352], "ζ = 1/2": [66, 66, 71, 71, 82, 95, 104, 104, 118, 134, 168, 168, 251, 251, 275, 279, 280, 291, 306, 306, 325, 326, 326, 355]}}, "density_of_states": {"bin_width_cm-1": 20, "percent_of_modes": [0, 1, 4, 13, 14, 4, 3, 6, 6, 0, 0, 0, 6, 9, 12, 8, 12, 4]}, "mean_frequency_cm-1": 199, "mean_frequency_by_element_cm-1": {"Cu": 116, "Fe": 176, "Sn": 137, "S": 262}, "debye_temperature_of_the_mean_frequency_K": 382, "widest_gap_cm-1": 74, "branch_groups": [{"branches": 12, "range_cm-1": [0, 173], "kinetic_energy_percent": {"Cu": 45, "Sn": 20, "Fe": 18, "S": 17}}, {"branches": 12, "range_cm-1": [247, 355], "kinetic_energy_percent": {"S": 83}}], "zero_point_energy_meV_per_atom": 37.1, "vibrational_free_energy_meV_per_atom": {"50 K": 36, "100 K": 33, "200 K": 15, "298 K": -13, "600 K": -139, "1000 K": -367}, "vibrational_entropy_J_per_K_mol_atoms": {"50 K": 3.7, "100 K": 10.7, "200 K": 22.7, "298 K": 31.4, "600 K": 48.0, "1000 K": 60.5}, "isochoric_heat_capacity_J_per_K_mol_atoms": {"50 K": 6.8, "100 K": 13.7, "200 K": 20.5, "298 K": 22.7, "600 K": 24.4, "1000 K": 24.7}, "isochoric_specific_heat_at_298_K_J_per_g_K": 0.423, "mean_on_site_force_constant_N_per_m": {"Cu": 64, "Fe": 128, "Sn": 194, "S": 142}, "rms_displacement_along_one_axis_at_298_K_Å": {"Cu": 0.123, "Fe": 0.101, "Sn": 0.093, "S": 0.097}, "rms_displacement_along_one_axis_at_0_K_Å": {"Cu": 0.053, "Fe": 0.048, "Sn": 0.039, "S": 0.051}, "rms_displacement_by_axis_at_298_K_Å": {"Cu": {"c": 0.126, "perpendicular to c": 0.122}, "Fe": {"c": 0.106, "perpendicular to c": 0.098}, "Sn": {"c": 0.095, "perpendicular to c": 0.092}, "S": {"c": 0.094, "perpendicular to c": 0.098}}}, "measured": ["Measured on Cu2FeSnS4 (I-42m): highest zone-centre phonon 350 cm⁻¹ (nanostructure, 295 K, far-infrared reflectivity)."], "ground_state": {"method": "r²SCAN", "program": "dft", "energy_above_hull_meV_per_atom": 19, "magnetic_order": "antiferromagnetic"}, "notes_on_the_results": {"notes": ["The zone's boundary is listed only where a wave doubles the cell. The softest mode there has 76% of its kinetic energy on Cu and 24% on S, and moves the atoms mostly perpendicular to c. Cu moves furthest.", "It's calculated as a metal, without LO–TO splitting, so if the real crystal has a gap, the top of each band of modes may be too low.", "The forces are those of its calculated antiferromagnetic order at 0 K.", "The remaining notes are on the crystal's structure and ground state.", "The ground state's bands, in r²SCAN, touch or overlap only slightly, and that functional can close a real gap."]}, "run_times": {"this_property": ["r²SCAN single point, 36 runs (spin-polarised): from 50 s (16 atoms, 384 k-points) to 12 min (32 atoms, 192 k-points) on 16 vCPUs, summing to 2.9 h.", "phonopy, phonon spectrum and thermal properties from given force constants (8 atoms): 2 s on 4 vCPUs (Intel Xeon).", "phonopy, phonon density of states from given force constants (8 atoms): 1 s on 4 vCPUs (Intel Xeon).", "phonopy, phonon dispersion from given force constants (8 atoms): 1 s on 4 vCPUs (Intel Xeon).", "Together these used 46 vCPU-hours."]}}